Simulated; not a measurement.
{"formula": "ScNi4B", "space_group": "P6/mmm", "property": "electric field gradients and quadrupole couplings", "method": {"name": "r²SCAN", "program": "our DFT code", "known_error": "In our tests on 74 crystals, 83 quadrupole couplings of various elements lay typically 10% from the measured ones, and within 25% four times in five, though small ones can be far off."}, "notes": ["The gradients are for atoms at rest. Vzz is the tensor's principal value of largest size. A coupling is the size of eQVzz/h, for the isotope's tabulated quadrupole moment Q (Stone, IAEA, INDC(NDS)-0833, 2021). A site's number counts its element's sites in the structure's order."], "caution": "Some of these results are doubtful; see the notes after them.", "structure": {"cell": {"a": 4.813, "c": 6.838}, "sites": [["Sc", "1a", 0, 0, 0], ["Sc", "1b", 0, 0, 0.5], ["Ni", "2c", "1/3", "2/3", 0], ["Ni", "6i", 0.5, 0, 0.2907], ["B", "2d", "1/3", "2/3", 0.5]], "relaxed_in": "r²SCAN", "starting_structure": "a calculated one from the Alexandria database"}, "values": {"sites": {"Sc1": {"Vzz_1e21_V_per_m2": 3.35, "asymmetry": 0.0, "isotope": "45Sc", "quadrupole_coupling_size_MHz": 17.8, "highest_NQR_line_MHz": 3.82}, "Sc2": {"Vzz_1e21_V_per_m2": 2.03, "asymmetry": 0.0, "isotope": "45Sc", "quadrupole_coupling_size_MHz": 10.8, "highest_NQR_line_MHz": 2.31}, "Ni1": {"Vzz_1e21_V_per_m2": -0.22, "asymmetry": 0.0, "isotope": "61Ni", "quadrupole_coupling_size_MHz": 0.879, "highest_NQR_line_MHz": 0.44}, "Ni2": {"Vzz_1e21_V_per_m2": -4.45, "asymmetry": 0.3, "isotope": "61Ni", "quadrupole_coupling_size_MHz": 17.4, "highest_NQR_line_MHz": 8.84}, "B": {"Vzz_1e21_V_per_m2": -0.73, "asymmetry": 0.0, "Vzz_axis": "along c", "isotope": "11B", "quadrupole_coupling_size_MHz": 0.713, "highest_NQR_line_MHz": 0.357}}}, "ground_state": {"method": "r²SCAN", "program": "our DFT code", "energy_above_hull_meV_per_atom": 18, "magnetic_order": "none"}, "notes_on_the_results": {"notes": ["By Löwdin's projections, B's p orbital along the axis of Vzz holds 1.03 electrons, and the two across it 0.92 each on average. These counts move charge from anions to cations, so they compare only between sites with like neighbours, and to about 0.03 electron. In our tests an imbalance of under 0.2 electron followed the gradient poorly.", "The gradient at Ni1 and Ni2 is less sure than the known error says. In our repeats of gradients over 0.3 × 10²¹ V/m² that passed our other checks, our DFT code's and VASP's sizes differed by over a quarter at 17 of 48 sites of Ni and 12 of 44 of Ir, against 4% of all others.", "At Sc1, Sc2, Ni1 and Ni2, a coarser mesh of k-points may change the gradient by up to a quarter, or by 0.04 × 10²¹ V/m² where it is small."]}, "run_times": {"this_property": ["Our DFT code, r²SCAN single point with electric field gradients (12 atoms, 1,690 k-points): 13 s on 16 vCPUs (AMD EPYC).", "Our DFT code, r²SCAN single point with electric field gradients (12 atoms, 800 k-points): 22 s on 4 vCPUs (AMD EPYC).", "Our DFT code, r²SCAN single point (12 atoms, 800 k-points): 34 s on 4 vCPUs (AMD EPYC).", "Together these used 7.2 vCPU-minutes."]}}